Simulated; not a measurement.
{"formula": "PtCu5Au2", "space_group": "I4/mmm", "property": "electric field gradients and quadrupole couplings", "method": {"name": "r²SCAN", "program": "dft", "known_error": "These runs use's own PAW data, which differ from the ground state's."}, "notes": ["The gradients are for atoms at rest. Vzz is the tensor's principal value of largest size. A coupling is the size of eQVzz/h, for the isotope's tabulated quadrupole moment Q (Stone, IAEA, INDC(NDS)-0833, 2021). A site's number counts its element's sites in the structure's order.", "Spin–orbit coupling is left out, which can move the gradients at and beside Pt and Au. In our tests it moved some heavy elements' by next to nothing, and Bi's in Bi₂Se₃ by over half.", "At Pt, Cu1 and Cu2, a coarser mesh of k-points may change the gradient by up to a quarter, or by 0.04 × 10²¹ V/m² where it is small.", "We haven't compared a gradient at Pt with measurement, so the known error doesn't cover it."], "values": {"sites": {"Pt": {"Vzz_1e21_V_per_m2": 1.51, "asymmetry": 0.0}, "Cu1": {"Vzz_1e21_V_per_m2": 2.85, "asymmetry": 0.0, "isotope": "63Cu", "quadrupole_coupling_size_MHz": 15.2, "highest_NQR_line_MHz": 7.59}, "Cu2": {"Vzz_1e21_V_per_m2": 1.9, "asymmetry": 0.0, "isotope": "63Cu", "quadrupole_coupling_size_MHz": 10.1, "highest_NQR_line_MHz": 5.06}, "Au": {"Vzz_1e21_V_per_m2": 9.85, "asymmetry": 0.0, "Vzz_axis": "along c", "isotope": "197Au", "quadrupole_coupling_size_MHz": 130, "highest_NQR_line_MHz": 65.1}}}, "structure": {"cell": {"a": 3.873, "c": 14.458}, "sites": [["Pt", "2a", 0, 0, 0], ["Cu", "2b", 0, 0, 0.5], ["Cu", "8g", 0, 0.5, 0.1179], ["Au", "4e", 0, 0, 0.2493]], "relaxed_in": "r²SCAN", "starting_structure": "a calculated one from the Alexandria database"}, "ground_state": {"method": "r²SCAN", "program": "dft", "energy_above_hull_meV_per_atom": 18, "magnetic_order": "none"}, "notes_on_the_results": {"notes": ["By Löwdin's projections in the DFT code, Au's d orbitals hold 9.74 electrons, and dxy + dx²−y² − (dxz + dyz)/2 − dz² is −0.02, with z along the axis of Vzz. These counts move charge from anions to cations, so they compare only between sites with like neighbours, and to about 0.03 electron. A positive imbalance makes Vzz more positive, but uneven p orbitals, which aren't counted, often outweigh it.", "The gradient at Pt is what is left of large parts that cancel.", "The gradient at Au is less sure than the known error says. Those of linear gold(I) were 11 to 38% too small, and those of square-planar gold(III) up to 1.9 mm/s off, most of all where the measured one is near zero."]}, "run_times": {"this_property": ["r²SCAN single point with electric field gradients (8 atoms, 3,888 k-points): 51 s on 4 vCPUs (Intel Xeon).", "r²SCAN single point with electric field gradients on a coarser k-mesh as a check (8 atoms, 1,728 k-points): 42 s on 4 vCPUs (Intel Xeon).", "r²SCAN single point (8 atoms, 800 k-points): 27 s on 4 vCPUs (AMD EPYC).", "Together these used 8.0 vCPU-minutes."]}}